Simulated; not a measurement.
{"formula": "Y2Si2O7", "space_group": "P-1", "property": "lattice thermal conductivity", "of": {"temperature_K": 300}, "method": {"name": "the phonons' Boltzmann equation with three-phonon, four-phonon and isotope scattering, and wave-like tunnelling between branches, on forces from r²SCAN", "program": "The DFT code, phono3py 4.13 and FourPhonon 1.3, with our own scripts for the force constants", "known_error": "In our test of r²SCAN near 300 K on 44 crystals that are bonded in three dimensions, it lay typically 13% above single crystals' measured values and 50% above polycrystals', and one in ten was off by a factor of 2."}, "notes": ["The conductivity is a mean over directions, for the perfect lattice as it is at 0 K, whether or not that survives to this temperature.", "The force constants were fitted to the forces in 142 randomly displaced supercells, with Born charges found by perturbation theory with r²SCAN.", "The strongest bonds set the cubic forces' share, which says little of a loosely held atom.", "The carriers' medians are weighted by the heat that each mode carries, and that of the free path needn't be the product of the other two. These medians follow whichever modes still carry the heat, so more scattering can raise them.", "Branches are counted from the lowest at each wavevector.", "The phonons' mesh has 75 wavevectors, and a listed mode's share of the heat is that of all its equivalent wavevectors together. The modes nearest Γ also stand for the longer waves that the mesh misses, so their shares, and those of the lowest frequencies, depend on the mesh.", "Tunnelling between branches is in the conductivity, and is left out of the shares of the heat and of the medians.", "An element's sites are numbered in the order in which the structure lists them.", "Wavevectors q are in the reciprocal axes of the conventional cell.", "The remaining notes are on the crystal's structure and ground state.", "A real form can lie above another if it is made at high pressure or temperature. DFT can also misrank two forms, as r²SCAN puts rutile above anatase, and hcp Co above bcc.", "The gap in r²SCAN is typically 20 to 30% too narrow, by our tests."], "caution": "The crystal's structure or ground state is in some doubt; see the notes after the results.", "values": {"conductivity_W_per_m_K": 2.1, "conductivity_by_axis_W_per_m_K": {"a": 2.2, "b": 2.4, "c": 1.7}, "principal_conductivities_W_per_m_K": [1.7, 2.3, 2.4], "isotopically_pure_conductivity_W_per_m_K": 2.1, "conductivity_in_100_nm_grains_W_per_m_K": 1.9, "conductivity_by_axis_within_one_100_nm_grain_W_per_m_K": {"a": 2.0, "b": 2.0, "c": 1.6}, "frequency_below_which_heat_is_carried_in_100_nm_grains_cm-1": {"50%": 85, "90%": 245}, "percent_of_heat_by_the_lowest_three_branches_in_100_nm_grains": 44, "lattice_thermal_diffusivity_mm2_per_s": 0.89, "isochoric_heat_capacity_MJ_per_m3_K": 2.36, "heat_carriers": {"median_free_path_nm": 8.5, "median_speed_km_per_s": 2.7, "median_lifetime_ps": 2.9, "percent_of_heat_capacity_that_carries_half_the_heat": 1.0}, "frequency_below_which_heat_is_carried_cm-1": {"50%": 76, "90%": 221}, "percent_of_heat_by_frequency_cm-1": {"0 to 50": 31, "50 to 100": 34, "100 to 150": 17, "150 to 200": 6, "200 to 250": 4, "250 to 300": 2, "300 to 350": 1, "over 350": 5}, "percent_of_heat_by_branch": {"1": 18, "2": 28, "3": 4, "4": 4, "5": 4, "6": 3, "7 to 132": 39}, "modes_that_carry_the_most_heat": [{"branch": 2, "at": "q = (0, 1/5, 0)", "equivalent_wavevectors": 2, "frequency_cm-1": 36, "speed_km_per_s": 3.3, "lifetime_ps": 20, "percent_of_heat": 6.0}, {"branch": 2, "at": "q = (1/5, 0, 0)", "equivalent_wavevectors": 2, "frequency_cm-1": 37, "speed_km_per_s": 3.5, "lifetime_ps": 18, "percent_of_heat": 5.6}, {"branch": 2, "at": "q = (0, 0, 1/3)", "equivalent_wavevectors": 2, "frequency_cm-1": 34, "speed_km_per_s": 3.4, "lifetime_ps": 17, "percent_of_heat": 4.8}, {"branch": 1, "at": "q = (0, 1/5, 0)", "equivalent_wavevectors": 2, "frequency_cm-1": 30, "speed_km_per_s": 3.2, "lifetime_ps": 12, "percent_of_heat": 3.1}, {"branch": 9, "at": "q = (1/5, 0, 1/3)", "equivalent_wavevectors": 2, "frequency_cm-1": 105, "speed_km_per_s": 6.3, "lifetime_ps": 3.5, "percent_of_heat": 3.0}, {"branch": 2, "at": "q = (0, 1/5, −1/3)", "equivalent_wavevectors": 2, "frequency_cm-1": 56, "speed_km_per_s": 4.1, "lifetime_ps": 6.0, "percent_of_heat": 2.4}, {"branch": 1, "at": "q = (1/5, 0, 0)", "equivalent_wavevectors": 2, "frequency_cm-1": 33, "speed_km_per_s": 3.0, "lifetime_ps": 7.5, "percent_of_heat": 1.9}, {"branch": 1, "at": "q = (1/5, −1/5, 0)", "equivalent_wavevectors": 2, "frequency_cm-1": 44, "speed_km_per_s": 3.3, "lifetime_ps": 5.9, "percent_of_heat": 1.5}], "heat_capacity_weighted_anharmonic_linewidth_percent_of_frequency": 2.2, "cubic_forces_at_classical_thermal_displacements_percent_of_harmonic": 13, "four_phonon_percent_of_heat_carrying_phonons_scattering": 10, "tunnelling_percent_of_conductivity": 28}, "measured": ["Measured on Y2Si2O7 (C2/m): thermal conductivity 6.3 W/(m K) (polycrystal, 295 K, steady-state thermoreflectance).", "Measured on Y2Si2O7 (C2/m): thermal conductivity 5.4 W/(m K) (295 K)."], "structure": {"cell": {"a": 6.608, "b": 6.637, "c": 12.031, "alpha": 94.32, "beta": 91.03, "gamma": 91.83}, "sites": [["Y", "2i", 0.0496, 0.328, 0.1155], ["Y", "2i", 0.1168, 0.0909, 0.3584], ["Y", "2i", 0.3278, 0.8264, 0.1086], ["Y", "2i", 0.3693, 0.219, 0.6332], ["Si", "2i", 0.1442, 0.6262, 0.3808], ["Si", "2i", 0.1549, 0.1486, 0.8844], ["Si", "2i", 0.3775, 0.7251, 0.5947], ["Si", "2i", 0.4882, 0.6659, 0.8247], ["O", "2i", -0.0001, 0.6671, 0.0816], ["O", "2i", 0.0026, 0.9858, 0.8145], ["O", "2i", 0.0372, 0.2283, 0.5753], ["O", "2i", 0.0738, 0.4176, 0.3122], ["O", "2i", 0.2274, 0.9041, 0.6233], ["O", "2i", 0.2318, 0.0841, 0.0041], ["O", "2i", 0.288, 0.7811, 0.3136], ["O", "2i", 0.2863, 0.5741, 0.4897], ["O", "2i", 0.3003, 0.7058, 0.9057], ["O", "2i", 0.3478, 0.212, 0.8141], ["O", "2i", 0.3548, 0.488, 0.1261], ["O", "2i", 0.3823, 0.1373, 0.2114], ["O", "2i", 0.402, 0.569, 0.6947], ["O", "2i", 0.4142, 0.1732, 0.447]], "relaxed_in": "r²SCAN", "starting_structure": "a measured one from the Crystallography Open Database"}, "ground_state": {"method": "r²SCAN", "program": "dft", "energy_above_hull_meV_per_atom": 7, "magnetic_order": "none"}, "notes_on_the_results": {"notes": ["The direction of the lowest principal value lies 18° from the normal to a and b.", "The conductivity would be 9% higher without four-phonon scattering, and 1% lower in the relaxation-time approximation.", "Our own correction for the longest sound waves, which phono3py's mesh samples poorly, gives 13% of the conductivity.", "The grains' walls are taken to scatter every phonon. The conductivity in grains includes 0.58 W/(m K) of tunnelling, which was calculated again with the walls' scattering added to the modes' widths. The values by axis within one grain include tunnelling.", "Tunnelling isn't calculated again for the mean values without four-phonon scattering and with one isotope of each element, but is held at 0.58 W/(m K).", "By the fitted force constants, the lowest optical mode at Γ is 55 cm⁻¹, moving the atoms mostly along b, with 71% of its kinetic energy on Y (50% on Y4 and 13% on Y2) and 20% on O; and the lowest mode of the waves that double the cell, at q = (0, 0, 1/2), is 21 cm⁻¹, with 61% of its kinetic energy on Y (24% on Y4 and 16% on Y3), 26% on O and 12% on Si. Under 40 cm⁻¹ the fit can be off by tens of cm⁻¹, and can hide a weak instability. A mode can be low because its atoms are heavy, so these shares needn't show which atom is held most loosely.", "A separate calculation of its harmonic spectrum, by frozen waves, found no imaginary mode at its own wavevectors.", "The remaining notes are on the crystal's structure and ground state.", "The crystal lies 7 meV per atom above another structure of this formula, a measured one (COD 2013549) in space group C2/m."]}, "run_times": {"this_property": ["Drawing of randomly displaced supercells: 17 s on 4 vCPUs (AMD EPYC).", "r²SCAN single point, 61 runs: from 6 s (132 atoms, 2 k-points) to 67 s (220 atoms, 6 k-points) on 16 vCPUs, summing to 21 min.", "r²SCAN single point, 77 runs: from 14 s (132 atoms, 2 k-points) to 3.8 min (176 atoms, 2 k-points) on 4 vCPUs, summing to 83 min.", "r²SCAN single point, 8 runs (220 atoms, 2 k-points): 3 to 4 s each on one H100 GPU, summing to 27 s.", "r²SCAN DFPT permittivity and Born charges with their ground state (44 atoms, 18 k-points, further k-points of its own for the field's response): 43 s on 16 vCPUs (AMD EPYC).", "phono3py and FourPhonon, phonon Boltzmann transport with three-phonon scattering and randomly sampled four-phonon processes, after a fit of force constants to given forces (44 atoms, 75 three-phonon q-points): 73 min on 16 vCPUs (Intel Xeon).", "Together these used 31 vCPU-hours and 27 s of an H100."]}}